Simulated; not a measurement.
{"property": "charge levels of a point defect", "host": "crystalline InGaZnO₄, with Ga and Zn ordered in rows", "formula": "InGaZnO4", "space_group": "P2/m", "defect": "Al on a site of Zn", "symbol": "Al_Zn", "method": "The defects' values and the gaps are calculated by DFT, and not measured. The main ones are the hybrid HSE06's, with PBE0's and r²SCAN's beside them where those were obtained. The program is the DFT code, a plane-wave PAW code, at 420 eV, with one mean-value k-point in each supercell. In every functional the cell is held at r²SCAN's lattice, and the host's sites and the distances between them are r²SCAN's. At each charge r²SCAN relaxed many starts in the small cell (sites, bonds made or broken, spins and random moves), and the best of those in the main cell. HSE06 then relaxed the best few at the charges that might be stable, with further starts where a carrier might settle on one atom. PBE0, whose gap is wider, relaxed HSE06's lowest states again. Charged cells have Kumagai and Oba's correction (Phys. Rev. B 89, 195205), by our own code, with the static permittivity. Band edges are the perfect crystal's in the same functional, a hybrid's from a coarse mesh plus r²SCAN's change to a fine one, and they aren't shifted to the measured gap. As a check of the size, r²SCAN's lowest structures were relaxed again in the large cell. There is no spin–orbit coupling, dispersion term or vibrational energy. Each run's spin is collinear and fixed. Open shells with no net spin were tried only on dangling bonds in a covalent crystal, or where some moments had turned over by themselves. Holes on separate anions were mostly tried only with parallel spins, so their net spin is undecided.", "known_error": "Against 60 measured levels of pairs, most of them in Si and none a deep one in an oxide, this method's HSE06 missed by 0.09 eV on average and by at most 0.42, so close levels or spins may be in the wrong order, and 14 of the 60 came out metastable or at or beyond a band's edge. Against 18 measured binding energies HSE06 missed by 0.21 eV on average and by at most 0.74, nearly always binding too strongly. Other functionals' values weren't checked against measurements. Levels in wide-gap oxides and nitrides are probably less sure, since they move with the share of exact exchange. The large cell moved about 95% of r²SCAN's levels and bindings by 0.09 eV or less, though it tends to move a layered host's further. Searching 61 defects again, with three times the random moves, found a lower state in HSE06 for 5 of them, by 0.2 to 0.5 eV, and at 7 of 183 stable charges.", "definitions": "Each charge has the lowest sites, shape and spin that were found for it, so a level may join states on unlike sites. Levels are thermodynamic. Stable charges, structures and unlabelled values are HSE06's. A level at or just beyond an edge is of a localised state, and may lie inside the real gap, above all where HSE06's is too narrow. Another functional's values are for the same charges, from its own valence band, and may lie outside its own gap. They're left out where no such state was obtained in it, or its lowest isn't counted. A state isn't counted if a carrier has over 30% of its weight spread on the far half of the atoms, so shallow, hydrogen-like levels are missing, and such a donor or acceptor shows as charged across the gap. Nor is one in which the host breaks down at an extreme charge, by joining its anions with more holes than the parts bring or by further atoms leaving their sites, though most that have a milder charge's shape do count, as do most pairs with v_O at +2. Such states weren't searched in full. A state's energy is its cell's less the perfect cell's, with its electrons exchanged at the valence band's top and no reservoir for its atoms. Its nearest atoms are in Å from its middle. An atom's moment is the spin in its share of the cell, which can be a neighbour's dangling bond's. A small v is a vacancy.", "notes_with_values_in_HSE06_unless_they_name_another_method": [], "band_gap_eV": {"HSE06": 2.98, "PBE0": 3.68, "r2SCAN": 1.78}, "stable_charges_in_HSE06": [1], "charge_transition_levels": [], "states": [{"method": "HSE06", "charge": 1, "stable_for_fermi_levels_eV": [0.0, 2.98], "net_spin_μB": 0, "structure": "One Al lies on a 5-fold site of Zn, with 5 O at 1.79 to 2.26 Å.", "energy_eV": {"HSE06": 2774.863}, "of_which_Kumagai_Oba_correction_eV": 0.116, "nearest_atoms": ["Al 0.00 0.00 0.00", "O 0.05 1.77 0.26", "O 1.56 -0.85 0.26", "O -1.57 -0.91 0.25", "O -0.04 -0.02 -1.84", "O 0.06 0.04 2.26"]}], "search": {"charges_tried": [-1, 0, 1], "r2SCAN_relaxations_in_the_small_cell": 214, "r2SCAN_relaxations_in_the_main_cell": 3, "HSE06_relaxations": 1}, "host_crystal": {"lattice": "relaxed in r²SCAN", "primitive_cell_Å": ["6.6339 0.0247 0.0277", "-1.6478 2.8541 0.0000", "1.6985 0.9806 8.6079"], "atoms_Å": ["Ga 1.6543 2.8578 0.0470", "In 1.6927 2.8800 5.5759", "Ga 0.0327 1.9216 2.4968", "O 1.6350 2.8467 2.2002", "O 0.0520 1.9327 0.3436", "O 6.6606 1.9428 4.4664", "O 5.0066 0.9878 6.7130", "Zn 1.6929 0.9774 8.5639", "In 5.0097 2.8923 5.5897", "Zn 3.3403 1.9285 2.5878", "O 5.0529 2.9173 2.3209", "O 3.2680 1.8868 0.2505", "O 3.3670 1.9440 4.5695", "O 1.6662 0.9620 6.5822"], "static_permittivity_in_r2SCAN_xx_yy_zz": [9.2, 9.1, 17.2], "supercells": {"small": {"atoms": 84, "nearest_image_Å": 9.9}, "main": {"atoms": 168, "nearest_image_Å": 13.2, "matrix": [[-2, -3, 1], [0, 3, -1], [-1, -3, -1]], "k_point": [0.147, 0.187, -0.292]}, "large": {"atoms": 336, "nearest_image_Å": 17.3}}}, "run_times": ["search of many r²SCAN relaxations, four at a time, in the small cell, 3 runs (84 atoms): 949 to 1,885 s each on 16 vCPUs (AMD EPYC).", "r²SCAN relaxation, in the main cell, 4 runs: 86 to 147 s each on 8 vCPUs (AMD EPYC).", "HSE06 band edges, in the primitive cell (14 atoms): 20 s on 32 vCPUs (AMD EPYC).", "r²SCAN band edges, in the primitive cell, 2 runs (14 atoms): 8 to 75 s each on 32 vCPUs (AMD EPYC).", "HSE06 relaxation, in the main cell, 2 runs: 7 s each on one H100.", "r²SCAN relaxation, in the large cell: 64 s on 32 vCPUs (AMD EPYC).", "r²SCAN relaxation, in the large cell: 7 s on one H100.", "PBE0 relaxation, in the main cell, 2 runs: 6 to 7 s each on one H100.", "PBE0 band edges, in the primitive cell (14 atoms): 19 s on 32 vCPUs (AMD EPYC)."]}